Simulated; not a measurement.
{"formula": "NiSi", "space_group": "Pnma", "property": "the bulk modulus, at the volume where the RPA's energy is least", "method": {"name": "the RPA on the bulk modulus, starting from the crystal as relaxed in r²SCAN", "program": "VASP 6.6.1; our DFT code", "by_quantity": ["bulk modulus: RPA"], "in_general": "Exact exchange plus correlation in the random-phase approximation (RPA), on r²SCAN's orbitals, at five volumes, without vibrations. The ground state's own method gives the curve's shape. Against measurements listed by Goldzak et al. (2022) and Levämäki et al. (2014), it missed on average by 2% for seven simple insulators, 4% for ten nonmagnetic transition metals and 7% for five soft metals. r²SCAN missed by 3, 8 and 6%. VASP gives the exchange and correlation energies, or our DFT code for a soft metal, and in a check the other repeats them. Our own scripts choose the cells, combine and extrapolate the runs, and fit the curve.", "caveats": ["The error is judged from the energies' scatter and their changes with the settings, and from the error of the volume, on which a modulus depends steeply. It leaves out the RPA's own error."]}, "notes": ["VASP calculated the energy by the RPA, with exact exchange, on r²SCAN's orbitals, at 9.74, 10.76, 11.89, 13.15 and 14.53 Å³ per atom. The cell's shape changes as it does under a slight pressure in r²SCAN. At each volume, r²SCAN relaxed the atoms.", "The error is judged from the energies' scatter and their changes with the settings, and from the error of the volume, on which a modulus depends steeply. It leaves out the RPA's own error. The calculations went as far as 54 k-points."], "structure": {"cell": {"a": 5.105, "b": 3.353, "c": 5.559}, "sites": [["Ni", "4c", 0.0079, 0.25, 0.1888], ["Si", "4c", 0.1787, 0.25, 0.584]], "relaxed_in": "r²SCAN", "starting_structure": "a measured one from the Crystallography Open Database"}, "values": {"bulk_modulus_by_the_RPA_in_GPa": 172}, "notes_on_the_results": {"notes": ["Bulk modulus by the RPA: 172 ± 15 GPa, at zero pressure and without vibrations. That is at 12.12 Å³ per atom, where its energy is least.", "From the same cells r²SCAN gives 180 GPa, at its own 11.89 Å³ per atom, and 166 at the RPA's volume. The two methods' own moduli differ by no more than the error, so this doesn't settle which is the larger.", "At those volumes the RPA's energy lies 361, 95, 0, 39 and 180 meV per atom above the lowest of them, and r²SCAN's figures are 308, 72, 0, 61 and 227.", "r²SCAN's curve is scaled and tilted to fit the RPA's energies, which scatter about it by 1.6 meV per atom. The symmetry is kept, so nothing here tests whether the crystal is stable."], "on_the_method": {"uncertainty_of_the_calculation": {"bulk modulus": "14 GPa"}}}, "run_times": {"this_calculation": ["Our DFT code, r²SCAN relaxation in a fixed cell, 8 runs (8 atoms, 924 k-points): from 12 s (3 steps) to 51 s (4 steps) on 16 vCPUs, summing to 2.6 min."]}}